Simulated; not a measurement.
{"formula": "ThOsSi3", "space_group": "I4mm", "property": "electric field gradients and quadrupole couplings", "method": {"name": "r²SCAN", "program": "dft", "known_error": "These runs use's own PAW data, which differ from the ground state's."}, "notes": ["The gradients are for atoms at rest. Vzz is the tensor's principal value of largest size. A coupling is the size of eQVzz/h, for the isotope's tabulated quadrupole moment Q (Stone, IAEA, INDC(NDS)-0833, 2021). A site's number counts its element's sites in the structure's order.", "Spin–orbit coupling is left out, which can move the gradients at and beside Th and Os. In our tests it moved some heavy elements' by next to nothing, and Bi's in Bi₂Se₃ by over half.", "We haven't compared a gradient at Th and Os with measurement, so the known error doesn't cover it."], "caution": "Some of these results are doubtful; see the notes after them.", "values": {"sites": {"Th": {"Vzz_1e21_V_per_m2": 6.2, "asymmetry": 0.0, "isotope": "229Th", "quadrupole_coupling_size_MHz": 466, "highest_NQR_line_MHz": 140}, "Os": {"Vzz_1e21_V_per_m2": -14.2, "asymmetry": 0.0, "Vzz_axis": "along c (towards a neighbouring Si)", "isotope": "189Os", "quadrupole_coupling_size_MHz": 295, "highest_NQR_line_MHz": 148}, "Si1": {"Vzz_1e21_V_per_m2": -3.93, "asymmetry": 0.0}, "Si2": {"Vzz_1e21_V_per_m2": 7.15, "asymmetry": 0.36}}}, "structure": {"cell": {"a": 4.241, "c": 9.961}, "sites": [["Th", "2a", 0, 0, 0], ["Os", "2a", 0, 0, 0.3388], ["Si", "2a", 0, 0, 0.575], ["Si", "4b", 0, 0.5, 0.2311]], "relaxed_in": "r²SCAN", "starting_structure": "a calculated one from the Materials Project"}, "ground_state": {"method": "r²SCAN", "program": "dft", "energy_above_hull_meV_per_atom": 0, "magnetic_order": "none"}, "notes_on_the_results": {"notes": ["By Löwdin's projections in the DFT code, Os's d orbitals hold 7.29 electrons, and dxy + dx²−y² − (dxz + dyz)/2 − dz² is −0.04, with z along the axis of Vzz. These counts move charge from anions to cations, so they compare only between sites with like neighbours, and to about 0.03 electron. A positive imbalance makes Vzz more positive, but uneven p orbitals, which aren't counted, often outweigh it.", "At Th, Si1 and Si2, a coarser mesh of k-points may change the gradient by up to a quarter, or by 0.04 × 10²¹ V/m² where it is small."]}, "run_times": {"this_property": ["r²SCAN single point with electric field gradients (5 atoms, 4,500 k-points): 29 s on 4 vCPUs (Intel Xeon).", "r²SCAN single point with electric field gradients on a coarser k-mesh as a check (5 atoms, 2,025 k-points): 18 s on 4 vCPUs (Intel Xeon).", "r²SCAN single point (5 atoms, 972 k-points): 10 s on 4 vCPUs (AMD EPYC).", "Together these used 3.8 vCPU-minutes."]}}